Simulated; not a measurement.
{"material": "amorphous Ta₀.₈Ba₀.₂O₂.₂ on 4H-SiC", "family": "amorphous insulators on GaN and silicon carbide", "design": {"channel": "4H-SiC", "host": "Ta", "guest": "Ba", "share": 0.2, "nitrogen": 0}, "what": "one periodic stack of amorphous Ta₀.₈Ba₀.₂O₂.₂ and 4H-SiC(0001), with two interfaces", "formula": "Ba6Ta24C120H24O78Si120", "method": "Quenched from the melt with the learned potential PET-MAD, and partly relaxed in r²SCAN with the channel's inner planes held. The barriers use this stack's line-up, HSE06 edges for the channel, and dielectric-dependent PBE0 edges for the vibrating glass. The channel is two mirrored halves, whose backs are capped with hydrogen and face each other across a gap.", "check_against_measurements": {"summary": "Barriers for holes were compared with 18 photoemission values from three groups, mostly of simple oxides on GaN. A change of insulator within one group's values was 0.63 eV off, against 1.03 eV for predicting no change, but among the metal oxides alone it was hardly better than predicting no change. Barriers for electrons failed the same check (1.6 eV off, no better than no change), and oxynitrides, the interface's own dipole and the other properties are unchecked.", "properties": {"barrier for holes": {"bar": "missed, with an error in a change of 0.63 eV, where 0.5 was allowed and predicting no change gives 1.03", "least_change_taken_as_resolved": "0.65 eV"}}, "failed": {"barrier for electrons": "an error in a change of 1.63 eV, against a bar of 0.50 and 1.60 for predicting no change"}}, "known_limit": "Against 12 measured cases on GaN and SiC, ten of this method's conduction edges were within about 0.8 eV, as often high as low. MgO's was about 3 eV too low, and that of an oxide of Al and Ti 1.5 eV too high. So a change in the barrier for electrons between insulators was no better than predicting none.", "caveats": ["By our own rule, a cell is partly crystallised if its cations' strongest Bragg peak is over half a perfect crystal's. Glassy ones have 0.15 to 0.4 of it, and some lie between.", "The hybrid's gaps of these glasses can miss those of real films by about 2 eV either way. Silica's is 9.9 eV against a measured 8.9 (Afanas'ev and Stesmans, 2000), and MgO's barriers on GaN are 2.3 eV for holes and 0.1 for electrons, against a measured 1.2 and 2.8 (Supardan and colleagues, 2019)."], "quench_ps": 13.8, "partly_crystallised": false, "strongest_bragg_peak_of_the_cations": 0.232, "barriers_ev": {"electrons": -0.088, "holes": 2.653}, "r2scan_gap_at_one_k_point_ev": 2.092, "largest_force_left_ev_angstrom": 0.056, "structure_from_learned_potential": {"lattice_angstrom": [[9.228, 5.328, 0.0], [-9.228, 5.328, 0.0], [0.0, 0.0, 47.231]], "sites_fractional": [["Si", 0.0003, 0.5014, 0.5783], ["Si", 0.1697, 0.8348, 0.5801], ["Si", 0.0087, 0.0033, 0.5829], ["Si", 0.1654, 0.3354, 0.5808], ["Si", 0.3328, 0.6685, 0.5787], ["Si", 0.3338, 0.1667, 0.5801], ["Si", 0.5021, 0.5028, 0.5794], ["Si", 0.6634, 0.8285, 0.581], ["Si", 0.5012, 0.9982, 0.5804], ["Si", 0.6679, 0.337, 0.5784], ["Si", 0.8359, 0.6691, 0.5821], ["Si", 0.8326, 0.1715, 0.5811], ["C", 0.1667, 0.6684, 0.566], ["C", 0.3354, 0.0011, 0.5669], ["C", 0.1683, 0.1698, 0.5674], ["C", 0.333, 0.5004, 0.5672], ["C", 0.5016, 0.8335, 0.5662], ["C", 0.499, 0.3341, 0.567], ["C", 0.6701, 0.6676, 0.5669], ["C", 0.8354, 0.0009, 0.5701], ["C", 0.6655, 0.1669, 0.5668], ["C", 0.8345, 0.5043, 0.5661], ["C", 0.0021, 0.835, 0.5681], ["C", 0.0001, 0.3334, 0.5665], ["Si", 0.1666, 0.6673, 0.5265], ["Si", 0.3337, 0.0001, 0.527], ["Si", 0.1665, 0.167, 0.5273], ["Si", 0.333, 0.4998, 0.527], ["Si", 0.5005, 0.8335, 0.5267], ["Si", 0.4995, 0.3333, 0.5269], ["Si", 0.6677, 0.667, 0.5271], ["Si", 0.8339, 0.0001, 0.5283], ["Si", 0.6663, 0.1663, 0.527], ["Si", 0.8336, 0.5015, 0.5267], ["Si", 0.0, 0.8335, 0.5276], ["Si", 0.9999, 0.3328, 0.5268], ["C", 0.1667, 0.5, 0.5137], ["C", 0.3333, 0.8333, 0.5137], ["C", 0.1667, 1.0, 0.5137], ["C", 0.3333, 0.3333, 0.5137], ["C", 0.5, 0.6667, 0.5137], ["C", 0.5, 0.1667, 0.5137], ["C", 0.6667, 0.5, 0.5137], ["C", 0.8333, 0.8333, 0.5137], ["C", 0.6667, 1.0, 0.5137], ["C", 0.8333, 0.3333, 0.5137], ["C", 0.0, 0.6667, 0.5137], ["C", 0.0, 0.1667, 0.5137], ["Si", 0.1667, 0.5, 0.4736], ["Si", 0.3333, 0.8333, 0.4736], ["Si", 0.1667, 1.0, 0.4736], ["Si", 0.3333, 0.3333, 0.4736], ["Si", 0.5, 0.6667, 0.4736], ["Si", 0.5, 0.1667, 0.4736], ["Si", 0.6667, 0.5, 0.4736], ["Si", 0.8333, 0.8333, 0.4736], ["Si", 0.6667, 1.0, 0.4736], ["Si", 0.8333, 0.3333, 0.4736], ["Si", 0.0, 0.6667, 0.4736], ["Si", 0.0, 0.1667, 0.4736], ["C", 0.1667, 0.6667, 0.4602], ["C", 0.3333, 0.0, 0.4602], ["C", 0.1667, 0.1667, 0.4602], ["C", 0.3333, 0.5, 0.4602], ["C", 0.5, 0.8333, 0.4602], ["C", 0.5, 0.3333, 0.4602], ["C", 0.6667, 0.6667, 0.4602], ["C", 0.8333, 0.0, 0.4602], ["C", 0.6667, 0.1667, 0.4602], ["C", 0.8333, 0.5, 0.4602], ["C", 0.0, 0.8333, 0.4602], ["C", 0.0, 0.3333, 0.4602], ["Si", 0.1667, 0.6667, 0.4203], ["Si", 0.3333, 0.0, 0.4203], ["Si", 0.1667, 0.1667, 0.4203], ["Si", 0.3333, 0.5, 0.4203], ["Si", 0.5, 0.8333, 0.4203], ["Si", 0.5, 0.3333, 0.4203], ["Si", 0.6667, 0.6667, 0.4203], ["Si", 0.8333, 0.0, 0.4203], ["Si", 0.6667, 0.1667, 0.4203], ["Si", 0.8333, 0.5, 0.4203], ["Si", 0.0, 0.8333, 0.4203], ["Si", 0.0, 0.3333, 0.4203], ["C", 1.0, 0.5, 0.4071], ["C", 0.1667, 0.8333, 0.4071], ["C", 0.0, 0.0, 0.4071], ["C", 0.1667, 0.3333, 0.4071], ["C", 0.3333, 0.6667, 0.4071], ["C", 0.3333, 0.1667, 0.4071], ["C", 0.5, 0.5, 0.4071], ["C", 0.6667, 0.8333, 0.4071], ["C", 0.5, 1.0, 0.4071], ["C", 0.6667, 0.3333, 0.4071], ["C", 0.8333, 0.6667, 0.4071], ["C", 0.8333, 0.1667, 0.4071], ["Si", 1.0, 0.5, 0.367], ["Si", 0.1667, 0.8333, 0.367], ["Si", 0.0, 0.0, 0.367], ["Si", 0.1667, 0.3333, 0.367], ["Si", 0.3333, 0.6667, 0.367], ["Si", 0.3333, 0.1667, 0.367], ["Si", 0.5, 0.5, 0.367], ["Si", 0.6667, 0.8333, 0.367], ["Si", 0.5, 1.0, 0.367], ["Si", 0.6667, 0.3333, 0.367], ["Si", 0.8333, 0.6667, 0.367], ["Si", 0.8333, 0.1667, 0.367], ["C", 0.1667, 0.6667, 0.3536], ["C", 0.3333, 0.0, 0.3536], ["C", 0.1667, 0.1667, 0.3536], ["C", 0.3333, 0.5, 0.3536], ["C", 0.5, 0.8333, 0.3536], ["C", 0.5, 0.3333, 0.3536], ["C", 0.6667, 0.6667, 0.3536], ["C", 0.8333, 0.0, 0.3536], ["C", 0.6667, 0.1667, 0.3536], ["C", 0.8333, 0.5, 0.3536], ["C", 0.0, 0.8333, 0.3536], ["C", 0.0, 0.3333, 0.3536], ["H", 0.1667, 0.6667, 0.331], ["H", 0.3333, 0.0, 0.331], ["H", 0.1667, 0.1667, 0.331], ["H", 0.3333, 0.5, 0.331], ["H", 0.5, 0.8333, 0.331], ["H", 0.5, 0.3333, 0.331], ["H", 0.6667, 0.6667, 0.331], ["H", 0.8333, 0.0, 0.331], ["H", 0.6667, 0.1667, 0.331], ["H", 0.8333, 0.5, 0.331], ["H", 0.0, 0.8333, 0.331], ["H", 0.0, 0.3333, 0.331], ["Si", 0.0014, 0.5013, 0.0027], ["Si", 0.1671, 0.8348, 0.0018], ["Si", 0.9951, 0.9995, 0.9966], ["Si", 0.1619, 0.3315, 0.0021], ["Si", 0.33, 0.6645, 0.0007], ["Si", 0.3284, 0.1709, 0.9999], ["Si", 0.4975, 0.5003, 0.999], ["Si", 0.6593, 0.8373, 0.9969], ["Si", 0.4985, 0.0053, 0.0006], ["Si", 0.6663, 0.3379, 0.9985], ["Si", 0.8403, 0.6676, 0.998], ["Si", 0.8369, 0.1747, 0.9986], ["C", 0.1675, 0.6685, 0.0149], ["C", 0.3325, 0.0051, 0.0131], ["C", 0.1612, 0.1644, 0.0136], ["C", 0.3324, 0.4999, 0.0137], ["C", 0.496, 0.835, 0.0132], ["C", 0.498, 0.3354, 0.013], ["C", 0.6684, 0.6699, 0.0097], ["C", 0.8289, 0.0016, 0.0113], ["C", 0.6671, 0.1699, 0.0124], ["C", 0.8334, 0.5019, 0.0136], ["C", 0.9992, 0.8353, 0.0128], ["C", 0.999, 0.3347, 0.015], ["Si", 0.167, 0.667, 0.0541], ["Si", 0.3334, 0.0014, 0.0533], ["Si", 0.1653, 0.1655, 0.0532], ["Si", 0.3335, 0.4999, 0.0535], ["Si", 0.4999, 0.834, 0.0531], ["Si", 0.4996, 0.3339, 0.0529], ["Si", 0.6675, 0.6676, 0.0519], ["Si", 0.8323, 0.0002, 0.052], ["Si", 0.6671, 0.1672, 0.0527], ["Si", 0.8329, 0.5005, 0.0532], ["Si", 0.9992, 0.8337, 0.0528], ["Si", 0.9994, 0.3329, 0.054], ["C", 0.1667, 0.5, 0.0665], ["C", 0.3333, 0.8333, 0.0665], ["C", 0.1667, 1.0, 0.0665], ["C", 0.3333, 0.3333, 0.0665], ["C", 0.5, 0.6667, 0.0665], ["C", 0.5, 0.1667, 0.0665], ["C", 0.6667, 0.5, 0.0665], ["C", 0.8333, 0.8333, 0.0665], ["C", 0.6667, 1.0, 0.0665], ["C", 0.8333, 0.3333, 0.0665], ["C", 0.0, 0.6667, 0.0665], ["C", 0.0, 0.1667, 0.0665], ["Si", 0.1667, 0.5, 0.1066], ["Si", 0.3333, 0.8333, 0.1066], ["Si", 0.1667, 1.0, 0.1066], ["Si", 0.3333, 0.3333, 0.1066], ["Si", 0.5, 0.6667, 0.1066], ["Si", 0.5, 0.1667, 0.1066], ["Si", 0.6667, 0.5, 0.1066], ["Si", 0.8333, 0.8333, 0.1066], ["Si", 0.6667, 1.0, 0.1066], ["Si", 0.8333, 0.3333, 0.1066], ["Si", 0.0, 0.6667, 0.1066], ["Si", 0.0, 0.1667, 0.1066], ["C", 0.1667, 0.6667, 0.12], ["C", 0.3333, 0.0, 0.12], ["C", 0.1667, 0.1667, 0.12], ["C", 0.3333, 0.5, 0.12], ["C", 0.5, 0.8333, 0.12], ["C", 0.5, 0.3333, 0.12], ["C", 0.6667, 0.6667, 0.12], ["C", 0.8333, 0.0, 0.12], ["C", 0.6667, 0.1667, 0.12], ["C", 0.8333, 0.5, 0.12], ["C", 0.0, 0.8333, 0.12], ["C", 0.0, 0.3333, 0.12], ["Si", 0.1667, 0.6667, 0.1599], ["Si", 0.3333, 0.0, 0.1599], ["Si", 0.1667, 0.1667, 0.1599], ["Si", 0.3333, 0.5, 0.1599], ["Si", 0.5, 0.8333, 0.1599], ["Si", 0.5, 0.3333, 0.1599], ["Si", 0.6667, 0.6667, 0.1599], ["Si", 0.8333, 0.0, 0.1599], ["Si", 0.6667, 0.1667, 0.1599], ["Si", 0.8333, 0.5, 0.1599], ["Si", 0.0, 0.8333, 0.1599], ["Si", 0.0, 0.3333, 0.1599], ["C", 1.0, 0.5, 0.1731], ["C", 0.1667, 0.8333, 0.1731], ["C", 0.0, 0.0, 0.1731], ["C", 0.1667, 0.3333, 0.1731], ["C", 0.3333, 0.6667, 0.1731], ["C", 0.3333, 0.1667, 0.1731], ["C", 0.5, 0.5, 0.1731], ["C", 0.6667, 0.8333, 0.1731], ["C", 0.5, 1.0, 0.1731], ["C", 0.6667, 0.3333, 0.1731], ["C", 0.8333, 0.6667, 0.1731], ["C", 0.8333, 0.1667, 0.1731], ["Si", 1.0, 0.5, 0.2132], ["Si", 0.1667, 0.8333, 0.2132], ["Si", 0.0, 0.0, 0.2132], ["Si", 0.1667, 0.3333, 0.2132], ["Si", 0.3333, 0.6667, 0.2132], ["Si", 0.3333, 0.1667, 0.2132], ["Si", 0.5, 0.5, 0.2132], ["Si", 0.6667, 0.8333, 0.2132], ["Si", 0.5, 1.0, 0.2132], ["Si", 0.6667, 0.3333, 0.2132], ["Si", 0.8333, 0.6667, 0.2132], ["Si", 0.8333, 0.1667, 0.2132], ["C", 0.1667, 0.6667, 0.2266], ["C", 0.3333, 0.0, 0.2266], ["C", 0.1667, 0.1667, 0.2266], ["C", 0.3333, 0.5, 0.2266], ["C", 0.5, 0.8333, 0.2266], ["C", 0.5, 0.3333, 0.2266], ["C", 0.6667, 0.6667, 0.2266], ["C", 0.8333, 0.0, 0.2266], ["C", 0.6667, 0.1667, 0.2266], ["C", 0.8333, 0.5, 0.2266], ["C", 0.0, 0.8333, 0.2266], ["C", 0.0, 0.3333, 0.2266], ["H", 0.1667, 0.6667, 0.2492], ["H", 0.3333, 0.0, 0.2492], ["H", 0.1667, 0.1667, 0.2492], ["H", 0.3333, 0.5, 0.2492], ["H", 0.5, 0.8333, 0.2492], ["H", 0.5, 0.3333, 0.2492], ["H", 0.6667, 0.6667, 0.2492], ["H", 0.8333, 0.0, 0.2492], ["H", 0.6667, 0.1667, 0.2492], ["H", 0.8333, 0.5, 0.2492], ["H", 0.0, 0.8333, 0.2492], ["H", 0.0, 0.3333, 0.2492], ["O", 0.3481, 0.5116, 0.6555], ["O", 0.4175, 0.3073, 0.9121], ["O", 0.1819, 0.4505, 0.6967], ["Ta", 0.3343, 0.8263, 0.6388], ["O", 0.7197, 0.4166, 0.8662], ["O", 0.51, 0.5165, 0.6138], ["O", 0.908, 0.3339, 0.8319], ["O", 0.3187, 0.1853, 0.9652], ["O", 0.8923, 0.5332, 0.6604], ["O", 0.1741, 0.7688, 0.8109], ["O", 0.8794, 0.2829, 0.7733], ["Ta", 0.542, 0.9231, 0.8489], ["O", 0.6193, 0.3664, 0.7082], ["O", 0.482, 0.785, 0.6598], ["Ta", 0.9944, 0.4524, 0.7953], ["O", 0.8129, 0.6864, 0.8475], ["Ba", 0.7476, 0.0268, 0.6599], ["Ta", 0.2929, 0.7157, 0.7902], ["O", 0.3266, 0.157, 0.6148], ["O", 0.6669, 0.2435, 0.6623], ["O", 0.5088, 0.6297, 0.6988], ["O", 0.6315, 0.5388, 0.6652], ["Ta", 0.9986, 0.7384, 0.8289], ["O", 0.1198, 0.9161, 0.8558], ["Ta", 0.8306, 0.3675, 0.6372], ["Ta", 0.1491, 0.3499, 0.6561], ["O", 0.2119, 0.6817, 0.6667], ["O", 0.8978, 0.5541, 0.8075], ["O", 0.24, 0.2013, 0.8171], ["Ta", 0.0368, 0.6795, 0.9418], ["O", 0.019, 0.5086, 0.9682], ["O", 0.5296, 0.484, 0.7463], ["Ta", 0.063, 0.0631, 0.829], ["O", 0.0264, 0.7905, 0.9111], ["O", 0.3632, 0.8713, 0.8684], ["Ta", 0.596, 0.6686, 0.7691], ["O", 0.7529, 0.7961, 0.6614], ["O", 0.5581, 0.0341, 0.6967], ["Ta", 0.7691, 0.0703, 0.7865], ["O", 0.1009, 0.5818, 0.7651], ["Ba", 0.4183, 0.2475, 0.7767], ["O", 0.6532, 0.0754, 0.816], ["Ta", 0.1756, 0.8121, 0.8829], ["O", 0.5608, 0.9101, 0.9128], ["O", 0.4164, 0.658, 0.7672], ["O", 0.2595, 0.7798, 0.9199], ["Ta", 0.7182, 0.2778, 0.8424], ["O", 0.0679, 0.6503, 0.8623], ["O", 0.1895, 0.8417, 0.615], ["O", 0.3245, 0.6786, 0.6128], ["O", 0.6588, 0.8649, 0.861], ["O", 0.8266, 0.1944, 0.6153], ["Ba", 0.8401, 0.9537, 0.9177], ["O", 0.3318, 0.6619, 0.9658], ["O", 0.986, 0.9937, 0.963], ["Ta", 0.4708, 0.9676, 0.7338], ["O", 0.6414, 0.8025, 0.6152], ["O", 0.3619, 0.214, 0.6713], ["O", 0.3605, 0.8916, 0.7684], ["O", 0.0425, 0.0111, 0.6168], ["Ta", 0.4448, 0.8379, 0.943], ["Ba", 0.6258, 0.2321, 0.9202], ["Ta", 0.5085, 0.1897, 0.6877], ["O", 0.4877, 0.0034, 0.9649], ["O", 0.683, 0.3525, 0.6126], ["O", 0.201, 0.3844, 0.919], ["O", 0.0492, 0.8709, 0.6626], ["O", 0.6039, 0.3223, 0.818], ["O", 0.9435, 0.106, 0.8037], ["O", 0.4387, 0.7889, 0.8186], ["Ta", 0.3319, 0.3388, 0.9415], ["O", 0.8432, 0.6545, 0.7011], ["Ba", 0.9557, 0.4844, 0.7129], ["O", 0.7201, 0.7329, 0.737], ["Ba", 0.2013, 0.4055, 0.8631], ["O", 0.9885, 0.8781, 0.8072], ["O", 0.9616, 0.3225, 0.662], ["Ta", 0.338, 0.6408, 0.69], ["O", 0.3383, 0.9851, 0.6603], ["O", 0.3574, 0.7733, 0.7183], ["O", 0.155, 0.3293, 0.9675], ["O", 0.1805, 0.5128, 0.8103], ["Ta", 0.6403, 0.5135, 0.839], ["Ta", 0.6404, 0.565, 0.7104], ["O", 0.7016, 0.8717, 0.7826], ["O", 0.494, 0.9771, 0.615], ["Ta", 0.203, 0.055, 0.6462], ["O", 0.4759, 0.4899, 0.9639], ["O", 0.8627, 0.2094, 0.9646], ["O", 0.877, 0.6644, 0.9634], ["O", 0.4863, 0.4965, 0.8563], ["O", 0.8413, 0.677, 0.6172], ["O", 0.6516, 0.0536, 0.7523], ["O", 0.9049, 0.2305, 0.9112], ["O", 0.625, 0.839, 0.9627], ["O", 0.0081, 0.5148, 0.9189], ["O", 0.621, 0.12, 0.8667], ["Ta", 0.0197, 0.3561, 0.9379], ["Ta", 0.8677, 0.7039, 0.659], ["O", 0.4105, 0.1039, 0.7274], ["O", 0.0307, 0.1258, 0.8622], ["O", 0.1721, 0.8206, 0.9674], ["O", 0.9893, 0.493, 0.6125], ["O", 0.667, 0.3475, 0.9652], ["Ta", 0.5554, 0.6458, 0.6447], ["O", 0.1567, 0.3393, 0.6159], ["O", 0.6112, 0.5712, 0.8011], ["O", 0.1123, 0.1655, 0.6633]]}, "structure_after_r2scan": {"lattice_angstrom": [[9.228, 5.328, 0.0], [-9.228, 5.328, 0.0], [0.0, 0.0, 47.231]], "sites_fractional": [["Si", 0.0003, 0.4986, 0.5784], ["Si", 0.1705, 0.8331, 0.5801], ["Si", 0.0097, 0.0013, 0.5832], ["Si", 0.1662, 0.3331, 0.5804], ["Si", 0.3331, 0.6657, 0.5784], ["Si", 0.3349, 0.1651, 0.5802], ["Si", 0.5027, 0.5006, 0.5791], ["Si", 0.6644, 0.8265, 0.581], ["Si", 0.5021, 0.996, 0.5803], ["Si", 0.6684, 0.3349, 0.5784], ["Si", 0.8368, 0.6668, 0.5815], ["Si", 0.8333, 0.1687, 0.5806], ["C", 0.1667, 0.6663, 0.5663], ["C", 0.3363, 0.9996, 0.5671], ["C", 0.1692, 0.1678, 0.5676], ["C", 0.3336, 0.4985, 0.5671], ["C", 0.5022, 0.8314, 0.5663], ["C", 0.4998, 0.3323, 0.5671], ["C", 0.6707, 0.6659, 0.5668], ["C", 0.8361, 0.9988, 0.5703], ["C", 0.666, 0.165, 0.5669], ["C", 0.8349, 0.5019, 0.5661], ["C", 0.0031, 0.8335, 0.5682], ["C", 0.0009, 0.3316, 0.5664], ["Si", 0.1663, 0.6669, 0.5265], ["Si", 0.3339, 0.9999, 0.527], ["Si", 0.1667, 0.1666, 0.5274], ["Si", 0.333, 0.4994, 0.5269], ["Si", 0.5006, 0.8332, 0.5267], ["Si", 0.4995, 0.3328, 0.5268], ["Si", 0.6678, 0.6667, 0.527], ["Si", 0.8341, 0.9997, 0.5282], ["Si", 0.6662, 0.1659, 0.5269], ["Si", 0.8336, 0.501, 0.5266], ["Si", 0.0004, 0.8333, 0.5276], ["Si", 0.0, 0.3326, 0.5267], ["C", 0.1667, 0.5, 0.5137], ["C", 0.3333, 0.8333, 0.5137], ["C", 0.1667, 1.0, 0.5137], ["C", 0.3333, 0.3333, 0.5137], ["C", 0.5, 0.6667, 0.5137], ["C", 0.5, 0.1667, 0.5137], ["C", 0.6667, 0.5, 0.5137], ["C", 0.8333, 0.8333, 0.5137], ["C", 0.6667, 1.0, 0.5137], ["C", 0.8333, 0.3333, 0.5137], ["C", 0.0, 0.6667, 0.5137], ["C", 0.0, 0.1667, 0.5137], ["Si", 0.1667, 0.5, 0.4736], ["Si", 0.3333, 0.8333, 0.4736], ["Si", 0.1667, 1.0, 0.4736], ["Si", 0.3333, 0.3333, 0.4736], ["Si", 0.5, 0.6667, 0.4736], ["Si", 0.5, 0.1667, 0.4736], ["Si", 0.6667, 0.5, 0.4736], ["Si", 0.8333, 0.8333, 0.4736], ["Si", 0.6667, 1.0, 0.4736], ["Si", 0.8333, 0.3333, 0.4736], ["Si", 0.0, 0.6667, 0.4736], ["Si", 0.0, 0.1667, 0.4736], ["C", 0.1667, 0.6667, 0.4602], ["C", 0.3333, 0.0, 0.4602], ["C", 0.1667, 0.1667, 0.4602], ["C", 0.3333, 0.5, 0.4602], ["C", 0.5, 0.8333, 0.4602], ["C", 0.5, 0.3333, 0.4602], ["C", 0.6667, 0.6667, 0.4602], ["C", 0.8333, 0.0, 0.4602], ["C", 0.6667, 0.1667, 0.4602], ["C", 0.8333, 0.5, 0.4602], ["C", 0.0, 0.8333, 0.4602], ["C", 0.0, 0.3333, 0.4602], ["Si", 0.1667, 0.6667, 0.4203], ["Si", 0.3333, 0.0, 0.4203], ["Si", 0.1667, 0.1667, 0.4203], ["Si", 0.3333, 0.5, 0.4203], ["Si", 0.5, 0.8333, 0.4203], ["Si", 0.5, 0.3333, 0.4203], ["Si", 0.6667, 0.6667, 0.4203], ["Si", 0.8333, 0.0, 0.4203], ["Si", 0.6667, 0.1667, 0.4203], ["Si", 0.8333, 0.5, 0.4203], ["Si", 0.0, 0.8333, 0.4203], ["Si", 0.0, 0.3333, 0.4203], ["C", 1.0, 0.5, 0.4071], ["C", 0.1667, 0.8333, 0.4071], ["C", 0.0, 0.0, 0.4071], ["C", 0.1667, 0.3333, 0.4071], ["C", 0.3333, 0.6667, 0.4071], ["C", 0.3333, 0.1667, 0.4071], ["C", 0.5, 0.5, 0.4071], ["C", 0.6667, 0.8333, 0.4071], ["C", 0.5, 1.0, 0.4071], ["C", 0.6667, 0.3333, 0.4071], ["C", 0.8333, 0.6667, 0.4071], ["C", 0.8333, 0.1667, 0.4071], ["Si", 1.0, 0.5, 0.367], ["Si", 0.1667, 0.8333, 0.367], ["Si", 0.0, 0.0, 0.367], ["Si", 0.1667, 0.3333, 0.367], ["Si", 0.3333, 0.6667, 0.367], ["Si", 0.3333, 0.1667, 0.367], ["Si", 0.5, 0.5, 0.367], ["Si", 0.6667, 0.8333, 0.367], ["Si", 0.5, 1.0, 0.367], ["Si", 0.6667, 0.3333, 0.367], ["Si", 0.8333, 0.6667, 0.367], ["Si", 0.8333, 0.1667, 0.367], ["C", 0.1667, 0.6667, 0.3536], ["C", 0.3333, 0.0, 0.3536], ["C", 0.1667, 0.1667, 0.3536], ["C", 0.3333, 0.5, 0.3536], ["C", 0.5, 0.8333, 0.3536], ["C", 0.5, 0.3333, 0.3536], ["C", 0.6667, 0.6667, 0.3536], ["C", 0.8333, 0.0, 0.3536], ["C", 0.6667, 0.1667, 0.3536], ["C", 0.8333, 0.5, 0.3536], ["C", 0.0, 0.8333, 0.3536], ["C", 0.0, 0.3333, 0.3536], ["H", 0.1667, 0.6667, 0.331], ["H", 0.3333, 0.0, 0.331], ["H", 0.1667, 0.1667, 0.331], ["H", 0.3333, 0.5, 0.331], ["H", 0.5, 0.8333, 0.331], ["H", 0.5, 0.3333, 0.331], ["H", 0.6667, 0.6667, 0.331], ["H", 0.8333, 0.0, 0.331], ["H", 0.6667, 0.1667, 0.331], ["H", 0.8333, 0.5, 0.331], ["H", 0.0, 0.8333, 0.331], ["H", 0.0, 0.3333, 0.331], ["Si", 0.0014, 0.4999, 0.0032], ["Si", 0.1655, 0.8326, 0.0019], ["Si", 0.9946, 0.9977, 0.997], ["Si", 0.1612, 0.3295, 0.0023], ["Si", 0.3293, 0.6622, 0.0013], ["Si", 0.328, 0.1692, 0.0002], ["Si", 0.4967, 0.4983, 0.9993], ["Si", 0.6599, 0.8354, 0.9978], ["Si", 0.4977, 0.003, 0.0005], ["Si", 0.6653, 0.3354, 0.9985], ["Si", 0.8382, 0.6657, 0.9989], ["Si", 0.8361, 0.1733, 0.9988], ["C", 0.1673, 0.6674, 0.015], ["C", 0.3319, 0.003, 0.0128], ["C", 0.1608, 0.1629, 0.0137], ["C", 0.3317, 0.4979, 0.0138], ["C", 0.4959, 0.8337, 0.0132], ["C", 0.498, 0.334, 0.013], ["C", 0.6672, 0.6682, 0.01], ["C", 0.829, 0.0006, 0.0113], ["C", 0.666, 0.1679, 0.0122], ["C", 0.8325, 0.4996, 0.0135], ["C", 0.9985, 0.8338, 0.013], ["C", 0.9987, 0.3333, 0.015], ["Si", 0.167, 0.6668, 0.0541], ["Si", 0.3331, 0.0009, 0.0533], ["Si", 0.1651, 0.1652, 0.0532], ["Si", 0.3332, 0.4993, 0.0536], ["Si", 0.4997, 0.8338, 0.0532], ["Si", 0.4996, 0.3335, 0.0529], ["Si", 0.6673, 0.6671, 0.0522], ["Si", 0.8323, 0.0001, 0.0521], ["Si", 0.6668, 0.1667, 0.0527], ["Si", 0.8328, 0.4999, 0.0533], ["Si", 0.9993, 0.8334, 0.0529], ["Si", 0.9994, 0.3326, 0.0541], ["C", 0.1667, 0.5, 0.0665], ["C", 0.3333, 0.8333, 0.0665], ["C", 0.1667, 1.0, 0.0665], ["C", 0.3333, 0.3333, 0.0665], ["C", 0.5, 0.6667, 0.0665], ["C", 0.5, 0.1667, 0.0665], ["C", 0.6667, 0.5, 0.0665], ["C", 0.8333, 0.8333, 0.0665], ["C", 0.6667, 1.0, 0.0665], ["C", 0.8333, 0.3333, 0.0665], ["C", 0.0, 0.6667, 0.0665], ["C", 0.0, 0.1667, 0.0665], ["Si", 0.1667, 0.5, 0.1066], ["Si", 0.3333, 0.8333, 0.1066], ["Si", 0.1667, 1.0, 0.1066], ["Si", 0.3333, 0.3333, 0.1066], ["Si", 0.5, 0.6667, 0.1066], ["Si", 0.5, 0.1667, 0.1066], ["Si", 0.6667, 0.5, 0.1066], ["Si", 0.8333, 0.8333, 0.1066], ["Si", 0.6667, 1.0, 0.1066], ["Si", 0.8333, 0.3333, 0.1066], ["Si", 0.0, 0.6667, 0.1066], ["Si", 0.0, 0.1667, 0.1066], ["C", 0.1667, 0.6667, 0.12], ["C", 0.3333, 0.0, 0.12], ["C", 0.1667, 0.1667, 0.12], ["C", 0.3333, 0.5, 0.12], ["C", 0.5, 0.8333, 0.12], ["C", 0.5, 0.3333, 0.12], ["C", 0.6667, 0.6667, 0.12], ["C", 0.8333, 0.0, 0.12], ["C", 0.6667, 0.1667, 0.12], ["C", 0.8333, 0.5, 0.12], ["C", 0.0, 0.8333, 0.12], ["C", 0.0, 0.3333, 0.12], ["Si", 0.1667, 0.6667, 0.1599], ["Si", 0.3333, 0.0, 0.1599], ["Si", 0.1667, 0.1667, 0.1599], ["Si", 0.3333, 0.5, 0.1599], ["Si", 0.5, 0.8333, 0.1599], ["Si", 0.5, 0.3333, 0.1599], ["Si", 0.6667, 0.6667, 0.1599], ["Si", 0.8333, 0.0, 0.1599], ["Si", 0.6667, 0.1667, 0.1599], ["Si", 0.8333, 0.5, 0.1599], ["Si", 0.0, 0.8333, 0.1599], ["Si", 0.0, 0.3333, 0.1599], ["C", 1.0, 0.5, 0.1731], ["C", 0.1667, 0.8333, 0.1731], ["C", 0.0, 0.0, 0.1731], ["C", 0.1667, 0.3333, 0.1731], ["C", 0.3333, 0.6667, 0.1731], ["C", 0.3333, 0.1667, 0.1731], ["C", 0.5, 0.5, 0.1731], ["C", 0.6667, 0.8333, 0.1731], ["C", 0.5, 1.0, 0.1731], ["C", 0.6667, 0.3333, 0.1731], ["C", 0.8333, 0.6667, 0.1731], ["C", 0.8333, 0.1667, 0.1731], ["Si", 1.0, 0.5, 0.2132], ["Si", 0.1667, 0.8333, 0.2132], ["Si", 0.0, 0.0, 0.2132], ["Si", 0.1667, 0.3333, 0.2132], ["Si", 0.3333, 0.6667, 0.2132], ["Si", 0.3333, 0.1667, 0.2132], ["Si", 0.5, 0.5, 0.2132], ["Si", 0.6667, 0.8333, 0.2132], ["Si", 0.5, 1.0, 0.2132], ["Si", 0.6667, 0.3333, 0.2132], ["Si", 0.8333, 0.6667, 0.2132], ["Si", 0.8333, 0.1667, 0.2132], ["C", 0.1667, 0.6667, 0.2266], ["C", 0.3333, 0.0, 0.2266], ["C", 0.1667, 0.1667, 0.2266], ["C", 0.3333, 0.5, 0.2266], ["C", 0.5, 0.8333, 0.2266], ["C", 0.5, 0.3333, 0.2266], ["C", 0.6667, 0.6667, 0.2266], ["C", 0.8333, 0.0, 0.2266], ["C", 0.6667, 0.1667, 0.2266], ["C", 0.8333, 0.5, 0.2266], ["C", 0.0, 0.8333, 0.2266], ["C", 0.0, 0.3333, 0.2266], ["H", 0.1667, 0.6667, 0.2492], ["H", 0.3333, 0.0, 0.2492], ["H", 0.1667, 0.1667, 0.2492], ["H", 0.3333, 0.5, 0.2492], ["H", 0.5, 0.8333, 0.2492], ["H", 0.5, 0.3333, 0.2492], ["H", 0.6667, 0.6667, 0.2492], ["H", 0.8333, 0.0, 0.2492], ["H", 0.6667, 0.1667, 0.2492], ["H", 0.8333, 0.5, 0.2492], ["H", 0.0, 0.8333, 0.2492], ["H", 0.0, 0.3333, 0.2492], ["O", 0.352, 0.5057, 0.655], ["O", 0.4097, 0.303, 0.9122], ["O", 0.1886, 0.4434, 0.6961], ["Ta", 0.3378, 0.8209, 0.6383], ["O", 0.7154, 0.3737, 0.8658], ["O", 0.5115, 0.5105, 0.6135], ["O", 0.9152, 0.298, 0.8335], ["O", 0.3192, 0.1833, 0.9654], ["O", 0.8916, 0.5228, 0.6601], ["O", 0.1681, 0.7218, 0.8112], ["O", 0.8944, 0.2394, 0.7759], ["Ta", 0.5391, 0.885, 0.8521], ["O", 0.6295, 0.3537, 0.707], ["O", 0.4858, 0.7782, 0.6594], ["Ta", 0.0042, 0.4154, 0.7961], ["O", 0.8053, 0.642, 0.8462], ["Ba", 0.7538, 0.0186, 0.659], ["Ta", 0.2994, 0.6872, 0.7904], ["O", 0.3301, 0.1553, 0.6153], ["O", 0.666, 0.2261, 0.6619], ["O", 0.5184, 0.6233, 0.6978], ["O", 0.6353, 0.5292, 0.6641], ["Ta", 0.9943, 0.6927, 0.8294], ["O", 0.1168, 0.877, 0.8558], ["Ta", 0.829, 0.3571, 0.6367], ["Ta", 0.1518, 0.3434, 0.6556], ["O", 0.2189, 0.6796, 0.6675], ["O", 0.8952, 0.5085, 0.8081], ["O", 0.2359, 0.161, 0.8207], ["Ta", 0.028, 0.6692, 0.9433], ["O", 0.0216, 0.5073, 0.9685], ["O", 0.518, 0.4558, 0.7434], ["Ta", 0.0632, 0.0149, 0.8326], ["O", 0.0224, 0.7729, 0.9103], ["O", 0.3548, 0.8348, 0.8684], ["Ta", 0.5922, 0.6283, 0.769], ["O", 0.7584, 0.7881, 0.661], ["O", 0.5661, 0.0194, 0.698], ["Ta", 0.7727, 0.0284, 0.7888], ["O", 0.1031, 0.5467, 0.7658], ["Ba", 0.41, 0.2259, 0.7775], ["O", 0.6575, 0.035, 0.8182], ["Ta", 0.168, 0.7721, 0.8844], ["O", 0.551, 0.8846, 0.9117], ["O", 0.4133, 0.6204, 0.7679], ["O", 0.2536, 0.7587, 0.9209], ["Ta", 0.7228, 0.2355, 0.8427], ["O", 0.0582, 0.61, 0.8632], ["O", 0.1929, 0.8402, 0.6155], ["O", 0.3243, 0.6726, 0.6128], ["O", 0.6424, 0.8098, 0.8637], ["O", 0.8274, 0.1895, 0.615], ["Ba", 0.8387, 0.9377, 0.918], ["O", 0.331, 0.6557, 0.9664], ["O", 0.9846, 0.9896, 0.9633], ["Ta", 0.4809, 0.9506, 0.7351], ["O", 0.6453, 0.7994, 0.6153], ["O", 0.3634, 0.201, 0.6733], ["O", 0.3648, 0.8637, 0.7694], ["O", 0.0439, 0.007, 0.6172], ["Ta", 0.4504, 0.8284, 0.9442], ["Ba", 0.6224, 0.2267, 0.9206], ["Ta", 0.5101, 0.1703, 0.688], ["O", 0.4877, 0.997, 0.9643], ["O", 0.6829, 0.3478, 0.6128], ["O", 0.2009, 0.3859, 0.9192], ["O", 0.0565, 0.8647, 0.6627], ["O", 0.6036, 0.2738, 0.8178], ["O", 0.9368, 0.0539, 0.8078], ["O", 0.4392, 0.761, 0.8194], ["Ta", 0.3298, 0.3367, 0.9425], ["O", 0.847, 0.6477, 0.6997], ["Ba", 0.9684, 0.487, 0.7117], ["O", 0.7242, 0.6996, 0.7383], ["Ba", 0.2049, 0.361, 0.8641], ["O", 0.9898, 0.8367, 0.8081], ["O", 0.9647, 0.3156, 0.6621], ["Ta", 0.3452, 0.633, 0.6895], ["O", 0.3478, 0.9807, 0.6609], ["O", 0.3648, 0.7578, 0.7194], ["O", 0.1529, 0.3238, 0.9675], ["O", 0.1889, 0.4761, 0.8108], ["Ta", 0.6385, 0.4652, 0.8376], ["Ta", 0.6423, 0.5468, 0.7088], ["O", 0.6982, 0.829, 0.7837], ["O", 0.4956, 0.9728, 0.615], ["Ta", 0.2081, 0.0495, 0.6462], ["O", 0.4767, 0.4881, 0.964], ["O", 0.8599, 0.2076, 0.9646], ["O", 0.8705, 0.6601, 0.9638], ["O", 0.483, 0.447, 0.8541], ["O", 0.8447, 0.673, 0.6167], ["O", 0.6577, 0.0205, 0.7539], ["O", 0.9071, 0.2163, 0.911], ["O", 0.6258, 0.8349, 0.9631], ["O", 0.9897, 0.4991, 0.9195], ["O", 0.6309, 0.0842, 0.8687], ["Ta", 0.0153, 0.3476, 0.9376], ["Ta", 0.8737, 0.6977, 0.658], ["O", 0.4233, 0.0908, 0.7291], ["O", 0.0251, 0.0774, 0.8654], ["O", 0.1668, 0.8152, 0.9673], ["O", 0.9883, 0.4876, 0.6126], ["O", 0.6654, 0.343, 0.965], ["Ta", 0.5603, 0.6395, 0.6442], ["O", 0.1569, 0.3337, 0.6156], ["O", 0.6049, 0.5165, 0.7988], ["O", 0.1194, 0.1608, 0.6634]]}, "definitions": "The barrier for holes is the channel's valence edge less the insulator's, and that for electrons is the insulator's conduction edge less the channel's. By our own rule, the glass's valence edge passes over one filled level for every 20 anions, which in oxides usually puts it 0.2 to 0.7 eV under the highest, and with nitrogen can put it further. Its conduction edge passes over up to as many empty levels that are spread over fewer than ten atoms.", "run_times": ["r²SCAN and HSE06 on the channel's crystal (8 atoms): 8 s on 16 vCPUs (Intel Xeon).", "melt, quench and vibrations of the glass with PET-MAD, 6 runs (96 atoms): 2,279 to 2,693 s each on 4 vCPUs (AMD EPYC).", "r²SCAN relaxation of the glass in the DFT code, 6 runs (96 atoms): 522 to 779 s each on 16 vCPUs (AMD EPYC, Intel Xeon).", "levels of the glass in the DFT code, once with HSE06 and twice with dielectric-dependent PBE0, 6 runs (96 atoms): 203 to 395 s each on 16 vCPUs (AMD EPYC).", "melt and quench of the insulator on the channel with PET-MAD, 10 runs (276 atoms): 1,232 to 2,507 s each on 16 vCPUs (AMD EPYC).", "r²SCAN relaxation of the stack in the DFT code, 10 runs (372 atoms): 193 to 545 s each on 16 vCPUs (AMD EPYC, Intel Xeon)."]}